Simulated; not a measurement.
{"formula": "NaMnAs", "space_group": "P4/nmm", "property": "phonon spectrum", "method": {"name": "harmonic phonons by finite displacements in r²SCAN", "program": "The DFT code for the forces and phonopy 4.13 for the interpolation, with our own scripts for the force constants and sums", "known_error": "In our tests of r²SCAN on magnetic insulators, mostly with a U, the highest optical frequency at Γ, without any longitudinal shift, was typically 1% from the measured one and at worst 35% (17 crystals), and the entropy, which lacks the spins' part, up to 22% too low (4)."}, "notes": ["The force constants are from frozen waves at 8 distinct wavevectors, on a superlattice that is at least 11 Å across.", "The LO–TO splitting is from Born charges and ε∞ found by perturbation theory with PBEsol+U, on the crystal as relaxed in PBEsol+U, with a U of 3.9 eV on Mn, so the longitudinal modes and the highest frequency are less sure than the rest.", "The optical frequencies at Γ are without the shift of the longitudinal modes.", "The sums over the modes are given whether or not the crystal survives to each temperature, and leave out anharmonicity, thermal expansion and the spins' part.", "An instability between the calculated wavevectors could be missed, as could a weak one to a uniform strain.", "The Debye temperature is that of a Debye spectrum with the same mean frequency, and can lie far from the usual one, which rests on the sound waves.", "The dispersion's lines are in the reciprocal axes of the conventional cell, and run from Γ up to the wave that doubles the primitive cell. A point with * is interpolated, which is least sure for the lowest branches, and can make a real mode imaginary. At ζ = 0 the longitudinal modes have their shift for that direction.", "The remaining notes are on the crystal's structure and ground state.", "r²SCAN can choose the wrong magnetic order, or give one to a crystal that really has none."], "caution": "The crystal's structure or ground state is in some doubt; see the notes after the results.", "structure": {"origin_choice": 2, "cell": {"a": 4.178, "c": 7.042}, "sites": [["Na", "2c", 0.25, 0.25, 0.3561], ["Mn", "2a", 0.75, 0.25, 0], ["As", "2c", 0.25, 0.25, 0.7877]], "relaxed_in": "r²SCAN", "starting_structure": "a measured one from the Crystallography Open Database"}, "values": {"has_imaginary_modes": false, "highest_frequency_cm-1": 255, "optical_frequencies_at_gamma_cm-1": [110, 110, 126, 126, 145, 145, 168, 169, 174, 180, 210, 210, 217, 217, 248], "highest_longitudinal_frequency_at_gamma_cm-1": 253, "frequencies_at_zone_boundary_cm-1": {"Z": [39, 39, 74, 98, 98, 127, 127, 142, 148, 148, 168, 180, 210, 210, 212, 217, 217, 255], "R": [84, 84, 92, 92, 129, 129, 131, 131, 157, 157, 182, 182, 200, 200, 211, 211, 231, 231], "X": [92, 92, 94, 94, 132, 132, 137, 137, 155, 155, 167, 167, 201, 201, 210, 210, 232, 232], "M": [105, 105, 112, 112, 120, 120, 154, 154, 160, 160, 164, 164, 173, 173, 207, 207, 238, 238], "A": [107, 107, 108, 108, 115, 115, 154, 154, 160, 160, 168, 168, 176, 176, 209, 209, 236, 236]}, "dispersion_cm-1": {"(ζ, 0, 0)": {"ζ = 0": [0, 0, 0, 110, 110, 126, 138, 145, 145, 168, 169, 174, 180, 210, 217, 217, 238, 248], "ζ = 1/8*": [24, 26, 45, 110, 117, 127, 135, 143, 143, 169, 171, 172, 182, 209, 216, 217, 236, 246], "ζ = 1/4*": [50, 51, 83, 110, 128, 130, 131, 139, 141, 163, 171, 173, 187, 209, 212, 215, 232, 241], "ζ = 3/8*": [73, 75, 101, 104, 130, 132, 135, 136, 147, 156, 169, 172, 194, 207, 209, 213, 230, 236], "ζ = 1/2": [92, 92, 94, 94, 132, 132, 137, 137, 155, 155, 167, 167, 201, 201, 210, 210, 232, 232]}, "(ζ, ζ, 0)": {"ζ = 0": [0, 0, 0, 110, 110, 126, 138, 145, 145, 168, 169, 174, 180, 210, 217, 217, 238, 248], "ζ = 1/8*": [33, 42, 59, 117, 117, 123, 137, 137, 147, 169, 170, 171, 183, 207, 212, 218, 235, 244], "ζ = 1/4": [64, 76, 104, 117, 122, 131, 132, 140, 154, 159, 168, 171, 184, 199, 204, 217, 233, 239], "ζ = 3/8*": [90, 99, 112, 114, 120, 131, 146, 147, 159, 163, 163, 165, 175, 182, 205, 210, 236, 238], "ζ = 1/2": [105, 105, 112, 112, 120, 120, 154, 154, 160, 160, 164, 164, 173, 173, 207, 207, 238, 238]}, "(0, 0, ζ)": {"ζ = 0": [0, 0, 0, 110, 110, 126, 126, 145, 145, 168, 174, 180, 204, 210, 210, 217, 217, 253], "ζ = 1/8*": [14, 14, 25, 108, 108, 126, 126, 145, 145, 168, 170, 179, 206, 210, 210, 217, 217, 253], "ζ = 1/4*": [26, 26, 47, 104, 104, 127, 127, 147, 147, 160, 169, 179, 209, 210, 210, 217, 217, 254], "ζ = 3/8*": [36, 36, 66, 100, 100, 127, 127, 148, 148, 148, 169, 180, 210, 210, 211, 217, 217, 255], "ζ = 1/2": [39, 39, 74, 98, 98, 127, 127, 142, 148, 148, 168, 180, 210, 210, 212, 217, 217, 255]}}, "density_of_states": {"bin_width_cm-1": 20, "percent_of_modes": [0, 1, 2, 4, 7, 10, 15, 15, 13, 7, 14, 9, 3]}, "mean_frequency_cm-1": 156, "mean_frequency_by_element_cm-1": {"Na": 148, "Mn": 173, "As": 148}, "debye_temperature_of_the_mean_frequency_K": 300, "widest_gap_cm-1": 0, "zero_point_energy_meV_per_atom": 29.1, "vibrational_free_energy_meV_per_atom": {"50 K": 29, "100 K": 25, "200 K": 6, "298 K": -25, "600 K": -161, "1000 K": -402}, "vibrational_entropy_J_per_K_mol_atoms": {"50 K": 3.0, "100 K": 11.2, "200 K": 25.0, "298 K": 34.2, "600 K": 51.2, "1000 K": 63.8}, "isochoric_heat_capacity_J_per_K_mol_atoms": {"50 K": 7.1, "100 K": 16.6, "200 K": 22.3, "298 K": 23.7, "600 K": 24.6, "1000 K": 24.8}, "isochoric_specific_heat_at_298_K_J_per_g_K": 0.465, "mean_on_site_force_constant_N_per_m": {"Na": 31, "Mn": 107, "As": 110}, "rms_displacement_along_one_axis_at_298_K_Å": {"Na": 0.136, "Mn": 0.095, "As": 0.093}, "rms_displacement_along_one_axis_at_0_K_Å": {"Na": 0.073, "Mn": 0.046, "As": 0.043}, "rms_displacement_by_axis_at_298_K_Å": {"Na": {"c": 0.122, "perpendicular to c": 0.142}, "Mn": {"c": 0.102, "perpendicular to c": 0.091}, "As": {"c": 0.095, "perpendicular to c": 0.092}}}, "ground_state": {"method": "r²SCAN", "program": "dft", "energy_above_hull_meV_per_atom": 0, "magnetic_order": "antiferromagnetic"}, "notes_on_the_results": {"notes": ["The zone's boundary is listed only where a wave doubles the cell. The softest mode there has 53% of its kinetic energy on As and 41% on Mn, and moves the atoms mostly perpendicular to c.", "The spectrum has no gap wider than 6 cm⁻¹.", "The forces are those of its calculated antiferromagnetic order at 0 K.", "The remaining notes are on the crystal's structure and ground state.", "Without a U, the gap in r²SCAN of a compound with moments on an open d shell can be several times too narrow."]}, "run_times": {"this_property": ["r²SCAN single point (6 atoms, 512 k-points, spin-polarised): 33 s on 4 vCPUs (AMD EPYC).", "r²SCAN single point, 25 runs (spin-polarised): from 22 s (12 atoms, 256 k-points) to 1.9 min (24 atoms, 128 k-points) on 16 vCPUs (AMD EPYC), summing to 23 min.", "PBEsol+U single point, 3 runs (6 atoms, spin-polarised): from 6 s (72 k-points) to 11 s (294 k-points) on 4 vCPUs (AMD EPYC), summing to 27 s.", "PBEsol+U relaxation, 2 runs (6 atoms, spin-polarised): 10 s (72 k-points, 5 steps) and 11 s (150 k-points, 4 steps) on 4 vCPUs (AMD EPYC).", "PBEsol+U single point with band energies, 2 runs (6 atoms, 294 k-points, spin-polarised): 10 s (bands at 3 k-points) and 18 s (bands at 108 k-points) on 4 vCPUs (AMD EPYC).", "PBEsol+U DFPT permittivity and Born charges with their ground state (6 atoms, 150 k-points, 847-point k-mesh for the density and further k-points of its own for the field's response, spin-polarised): 78 s on 16 vCPUs (AMD EPYC).", "phonopy, phonon spectrum and thermal properties from given force constants (6 atoms): 3 s on 4 vCPUs (AMD EPYC).", "phonopy, phonon density of states from given force constants (6 atoms): 2 s on 4 vCPUs (AMD EPYC).", "phonopy, phonon dispersion from given force constants (6 atoms): 2 s on 4 vCPUs (AMD EPYC).", "Together these used 6.6 vCPU-hours."]}}